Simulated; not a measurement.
{"property": "formation energy and charge levels of a defect in a 2D semiconductor or insulator", "host": "monolayer MoSSe (Janus 2H)", "formula": "MoSSe", "defect": "an adatom of Ag on the S face", "symbol": "Ag_ad", "series": ["Adatoms on the S face, in monolayer MoSSe, with what is put in changing", "Monolayers with Ag as an adatom, with the host changing"], "method": "Plane-wave PAW DFT in our DFT code, on a free-standing monolayer that repeats only in its plane, with no symmetry and no vibrations. r²SCAN+rVV10 made 73 rough relaxations in a cell of 48 sites at one k-point, from different sites, remade bonds, random moves and net spins, and from the lowest neutral shapes among 120 relaxations in a learned potential. The search had no starts from the learned potential PET-MAD. In 3,051 other cases its starts gave a neutral form over 0.1 eV (4% of a typical gap) below the other first starts' in 1.0%, and such a form of another defect in 2.4%. That test covered only neutral states. r²SCAN+rVV10 relaxed the lowest few at each charge in the main cell of 108 sites at Γ, and HSE06, which has no dispersion here, relaxed the lowest few of those, and each charge's shape at the next. r²SCAN+rVV10 also tried HSE06's lowest. rev-vdW-DF2 relaxed only r²SCAN+rVV10's lowest, or failing that HSE06's. Each of these three functionals has its own lattice, which is held. Forces were brought under 0.025 eV/Å. The charges from −2 to +2 were tried. The screened hybrid is a single point on HSE06's structure. It is r²SCAN with a share of exact exchange that follows the sheet's calculated screening, from 6% at short range to 100% at long range. Spin–orbit coupling is only in the values that name it, which are single points with any moment along the normal. Each listed charge's lowest state in the main cell was tested by our DFT code's search for lower electronic states. A charged cell is corrected to a lone defect by our own form of the dielectric-slab correction (after Komsa and others, Phys. Rev. X 4, 031044), with r²SCAN+rVV10's static polarisabilities and the far atoms' potentials.", "lab_check_and_known_error": "This kind missed its lab check for levels, sites and ionisation energies, and passed it for the type of doping. The levels were measured by tunnelling in Mo and W dichalcogenides on substrates, while these sheets are free, and are themselves uncertain by 0.1 to 0.35 eV. With spin–orbit shifts added, HSE06's one-electron levels missed 21 measured depths by 0.30 eV on average (14% of the gap, against a mark of 10%), mostly by being shallower, and ordered 87% of clearly different pairs rightly. Its charge transition levels missed 12 by 0.29 eV (15%), the screened hybrid's by 0.27 (14%), and both ordered only 55% rightly. HSE06 had the measured type of doping in 24 of 26 cases, and the site, shape or spin in 10 of 14, some of them measured on thicker crystals, and two hosts' ionisation energies missed by 3% on average. Before doubtful measurements were set aside those were 25 of 29, 10 of 15 and, for three hosts, 6%. No formation energy was checked against a measurement. In r²SCAN+rVV10, and mostly in Mo and W dichalcogenides, a cell about twice as large moved formation energies and levels by 0.02 eV on average (under 1% of the mean energy or gap), though a shallow carrier's can move by 0.2. In that functional VASP repeated 49 formation energies to 0.02 eV on average (0.7% of their mean size), and 99 levels to under 0.01 eV (0.3% of the gap). In 59 cases from across this kind, a search with three times the starts found an HSE06 state that was over 0.1 eV lower (4% of a typical gap) at 10 of 195 charges, by up to 0.85 eV, though at none in a Mo or W dichalcogenide.", "definitions": "A defect counts as named while its guests stay near their sites and no other atom leaves its own by most of a bond. Other defects of the same atoms, such as swaps, weren't searched in full. Charge transition levels are thermodynamic, between the lowest shapes and spins found at each charge, and include the weakly screened energy of charging a sheet in vacuum. Of the band gaps, only the screened hybrid's and G₀W₀'s have that energy too, so a level just beyond another method's edge (a negative depth) can be inside a free sheet's gap. The screened hybrid's depths can be a few tenths of an eV too large, as its gap is mostly wider than G₀W₀'s and lacks spin–orbit coupling. A substrate or a dielectric would narrow the gap, and make donors and acceptors shallower. A carrier spreads over the cell if its mean weight on the outer half of the atoms is over 60% of that on all. A charge that is only such a carrier isn't counted, and a method that doesn't hold a charge has no value for its levels. A defect that is positive at mid-gap acts as a donor, and one that is negative as an acceptor, while a neutral one may still be a deep trap. There two charges are given where a level lies within 0.1 eV, and a neutral defect's spread carrier counts as given up. The screening length is 2π times the in-plane polarisability. One-electron levels are Kohn–Sham eigenvalues above that method's valence band, aligned by the far atoms with no charge correction. They're among the ten bands on either side of the last filled one, less those that spread over the cell. Without spin or spin–orbit coupling each holds two electrons. HSE06's solid reservoirs have r²SCAN+rVV10's cells, which are scaled to its own minimum unless they hold layers, chains or molecules. In a limit that is rich in one of the host's elements, the monolayer sets the other's, and no further compound is considered. A method in which the monolayer is unstable against its elements has no such limits. Heights count from the bent sheet, and nearest atoms are in Å from the defect's middle, with z along the normal. Moments are Hirshfeld's. A small v is a vacancy.", "notes": ["At the charge +2, r²SCAN+rVV10 didn't hold a further hole at the defect.", "At the charge -2, r²SCAN+rVV10 didn't hold a further electron at the defect."], "host_values": {"vacuum": "Energies count from the mean of the two faces' vacuum levels. In HSE06 that of the S face, at positive z, lies 0.78 eV above the Se face's.", "lattice_constants_Å": {"HSE06": [3.215], "r²SCAN+rVV10": [3.237], "rev-vdW-DF2": [3.236]}, "bonds_in_HSE06_Å": {"Mo–S": [2.4], "Mo–Se": [2.5]}, "band_gap_eV": {"HSE06": 2.1, "screened hybrid": 2.59, "r²SCAN+rVV10": 1.67, "rev-vdW-DF2": 1.61, "r²SCAN+rVV10 with spin–orbit coupling": 1.6, "G₀W₀ from r²SCAN, on HSE06's structure": 2.33}, "valence_band_from_the_vacuum_eV": {"HSE06": -6.07, "screened hybrid": -6.33, "r²SCAN+rVV10": -5.88, "rev-vdW-DF2": -5.86, "r²SCAN+rVV10 with spin–orbit coupling": -5.82}, "static_screening_length_in_r²SCAN+rVV10_Å": 46.3, "formation_energy_eV_per_formula_unit": {"HSE06": -2.58, "r²SCAN+rVV10": -2.38, "rev-vdW-DF2": -2.23}}, "formation_energy_when_neutral_eV": {"from fcc Ag": {"HSE06": 1.94, "r²SCAN+rVV10": 2.22, "rev-vdW-DF2": 1.98}}, "energy_released_as_the_free_neutral_atom_joins_the_sheet_eV": {"HSE06": 0.43, "r²SCAN+rVV10": 0.95, "rev-vdW-DF2": 0.78}, "charge_with_the_Fermi_level_at_mid_gap": {"HSE06": "+1", "screened hybrid": "+1", "r²SCAN+rVV10": "+1", "rev-vdW-DF2": "+1 or 0"}, "charges_stable_within_the_gap": {"HSE06": [1, 0], "screened hybrid": [1, 0]}, "charge_transition_levels": [{"transition": "(+1/0)", "from_the_vacuum_eV": {"HSE06": -4.65, "screened hybrid": -4.73, "r²SCAN+rVV10": -4.78, "rev-vdW-DF2": -5.0, "r²SCAN+rVV10 with spin–orbit coupling": -4.78}, "above_the_valence_band_eV": {"HSE06": 1.42, "screened hybrid": 1.61, "r²SCAN+rVV10": 1.1, "rev-vdW-DF2": 0.87, "r²SCAN+rVV10 with spin–orbit coupling": 1.04}, "below_the_conduction_band_eV": {"HSE06": 0.69, "screened hybrid": 0.99, "r²SCAN+rVV10": 0.57, "rev-vdW-DF2": 0.75, "r²SCAN+rVV10 with spin–orbit coupling": 0.56}}, {"transition": "(0/-1)", "caution": "Some of these results are doubtful; see the notes after them.", "from_the_vacuum_eV": {"HSE06": -3.63, "screened hybrid": -3.71, "r²SCAN+rVV10": -3.83, "rev-vdW-DF2": -4.03, "r²SCAN+rVV10 with spin–orbit coupling": -3.83}, "above_the_valence_band_eV": {"HSE06": 2.44, "screened hybrid": 2.62, "r²SCAN+rVV10": 2.05, "rev-vdW-DF2": 1.83, "r²SCAN+rVV10 with spin–orbit coupling": 1.99}, "below_the_conduction_band_eV": {"HSE06": -0.34, "screened hybrid": -0.03, "r²SCAN+rVV10": -0.38, "rev-vdW-DF2": -0.22, "r²SCAN+rVV10 with spin–orbit coupling": -0.39}, "notes_on_the_results": {"caution": ["At the charge -1 the carrier is lower when spread over the cell in HSE06, where a higher state that holds it is counted."]}}], "agreement_of_the_methods": "HSE06, r²SCAN+rVV10 and rev-vdW-DF2 agree on the sign of the formation energy from the elements, and span 0.28 eV, or 13% of the largest. HSE06, screened hybrid, r²SCAN+rVV10 and rev-vdW-DF2 agree on its charge at mid-gap, though a level lies close to there. From the vacuum, the 4 functionals' (+1/0) levels span 0.35 eV, or 17% of HSE06's gap. From the vacuum, the 4 functionals' (0/-1) levels span 0.40 eV, or 19% of HSE06's gap.", "states": [{"charge": 1, "method": "HSE06", "net_spin_μB": 0, "structure": "One Ag lies 1.87 Å beyond the sheet's outer plane of atoms, in line with a site of Mo along the normal, with 3 S at 2.65 Å and 1 Mo at 3.39 Å.", "Bader_charges_e": ["Ag +0.62"], "one_electron_levels_in_the_gap_eV": {"HSE06": ["1.93: empty, 37% on Mo, 32% on Ag, 19% on S, 12% on Se"], "r²SCAN+rVV10 with spin–orbit coupling": ["1.43 (×2): empty"]}, "charge_correction_eV": 0.91, "nearest_atoms": ["Ag 0.00 0.00 3.48", "S 0.00 1.87 1.61", "S -1.62 -0.94 1.61", "S 1.63 -0.94 1.61", "Mo 0.00 0.00 0.09"], "next_states_found": [{"higher_by_eV": {"HSE06": 0.01}, "net_spin_μB": 0, "structure": "One Ag lies 1.94 Å beyond the sheet's outer plane of atoms, in a hollow, with 3 S at 2.68 Å."}]}, {"charge": 0, "method": "HSE06", "net_spin_μB": 1, "structure": "One Ag lies 2.08 Å beyond the sheet's outer plane of atoms, in a hollow, with 3 S at 2.77 Å.", "largest_moments_μB": ["Ag 0.37", "Mo 0.08", "Mo 0.08", "Mo 0.08", "Mo 0.05", "Mo 0.05"], "Bader_charges_e": ["Ag +0.33"], "one_electron_levels_in_the_gap_eV": {"HSE06": ["1.70: up, filled, 36% on Ag, 33% on Mo, 20% on S, 11% on Se"], "r²SCAN+rVV10 with spin–orbit coupling": ["1.40: filled"]}, "nearest_atoms": ["Ag 0.00 0.00 3.69", "S 0.00 -1.84 1.62", "S 1.59 0.93 1.63", "S -1.60 0.93 1.63", "Mo 1.60 -0.92 0.10", "Mo -1.61 -0.92 0.10", "Mo 0.00 1.86 0.10"], "next_states_found": [{"higher_by_eV": {"HSE06": 0.03}, "net_spin_μB": 1, "structure": "One Ag lies 2.02 Å beyond the sheet's outer plane of atoms, in line with a site of Mo along the normal, with 3 S at 2.74 Å and 1 Mo at 3.54 Å."}]}, {"charge": -1, "method": "HSE06", "net_spin_μB": 0, "structure": "One Ag lies 2.11 Å beyond the sheet's outer plane of atoms, in a hollow, with 3 S at 2.77 Å.", "Bader_charges_e": ["Ag +0.17"], "one_electron_levels_in_the_gap_eV": {"HSE06": ["1.93: filled, 39% on Mo, 26% on Ag, 20% on S, 16% on Se"], "r²SCAN+rVV10 with spin–orbit coupling": ["1.57 (×2): filled"]}, "charge_correction_eV": 0.72, "nearest_atoms": ["Ag 0.00 0.00 3.72", "S -1.58 0.91 1.65", "S 1.58 0.91 1.65", "S 0.00 -1.83 1.65", "Mo 0.00 1.83 0.10", "Mo -1.59 -0.92 0.11", "Mo 1.59 -0.92 0.11"], "next_states_found": [{"higher_by_eV": {"HSE06": 0.1}, "net_spin_μB": 0, "structure": "One Ag lies 2.11 Å beyond the sheet's outer plane of atoms, in line with a site of Mo along the normal, with 3 S at 2.78 Å."}]}], "lowest_neutral_shapes_of_the_search": [{"method": "r²SCAN+rVV10, roughly, in the small cell", "above_the_lowest_eV": 0.0, "net_spin_μB": 1, "structure": "One Ag lies 1.97 Å beyond the sheet's outer plane of atoms, in a hollow, with 3 S at 2.69 (×2) and 2.70 Å."}, {"method": "r²SCAN+rVV10, roughly, in the small cell", "above_the_lowest_eV": 0.05, "net_spin_μB": 1, "structure": "One Ag lies 1.92 Å beyond the sheet's outer plane of atoms, in line with a site of Mo along the normal, with 3 S at 2.67 Å and 1 Mo at 3.45 Å."}], "run_times": ["r²SCAN+rVV10 single point in our DFT code (48 atoms): 18 s on 4 vCPUs (AMD EPYC).", "r²SCAN+rVV10 rough relaxations of the search, up to eight in turn, in our DFT code, 13 runs (49 atoms): 183 to 8,859 s each on 4 vCPUs (AMD EPYC 9755).", "relaxations with a learned potential, and not DFT (49 atoms): 5 s on one shared H100.", "r²SCAN+rVV10 single point in our DFT code, 5 runs (108 to 109 atoms): 32 to 157 s each on 16 vCPUs (AMD EPYC, AMD EPYC 9755).", "r²SCAN+rVV10 relaxation in our DFT code, 9 runs (109 atoms): 90 to 553 s each on 16 vCPUs (AMD EPYC 9755).", "HSE06 single point in our DFT code (108 atoms): 18 s on one H200.", "HSE06 relaxation in our DFT code, 7 runs (109 atoms): 12 to 23 s each on one H100.", "HSE06 search for a lower electronic state in our DFT code, 6 runs (109 atoms): 37 to 316 s each on one H100.", "r²SCAN+rVV10 search for a lower electronic state in our DFT code, 6 runs (109 atoms): 459 to 3,151 s each on 16 vCPUs (AMD EPYC 9755).", "screened hybrid single point in our DFT code (108 atoms): 24 s on one H200.", "screened hybrid single point with a search for a lower electronic state in our DFT code, 3 runs (109 atoms): 35 to 107 s each on one H100.", "rev-vdW-DF2 single point in our DFT code (108 atoms): 30 s on 16 vCPUs (AMD EPYC).", "rev-vdW-DF2 relaxation with a search for a lower electronic state in our DFT code, 3 runs (109 atoms): 102 to 384 s each on 16 vCPUs (AMD EPYC 9755).", "r²SCAN+rVV10 spin–orbit single point in our DFT code (108 atoms): 14 s on one H200.", "r²SCAN+rVV10 spin–orbit single point with a search for a lower electronic state in our DFT code, 3 runs (109 atoms): 20 to 40 s each on one H100."]}